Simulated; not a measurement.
{"formula": "InCl", "space_group": "P2_13", "property": "relaxed structure and ground state", "method": {"name": "vdW-DF-cx", "program": "VASP 6.6.1", "in_general": "The crystal is relaxed with density functional theory in VASP, a plane-wave PAW code, using vdW-DF-cx, a nonlocal van der Waals functional, with spin. DFT starts from a learned potential's guess (PET-MAD or PET-OMat) where that lies near the starting structure, and from the starting structure too where the guess goes far. A few collinear magnetic orders are tried wherever a moment survives, and the relaxation keeps the starting symmetry unless such an order lowers it. All this is at 0 K, for perfectly ordered crystals, without zero-point energy, spin–orbit coupling or a Hubbard U. VASP gives the energies, forces and stresses, and our own optimiser moves the atoms and the cell, with the stress corrected for the finite cutoff."}, "values": {"volume_Å3_per_atom": 27.84, "density_g_per_cm3": 4.48, "formation_energy_eV_per_atom": -0.915, "band_gap_eV": 2.0, "least_direct_gap_eV": 2.0, "magnetic_order": "none"}, "structure": {"cell": {"a": 12.122}, "sites": [["In", "4a", 0.0338, 0.0338, 0.0338], ["In", "4a", 0.465, 0.465, 0.465], ["In", "12b", 0.0328, 0.7518, 0.7823], ["In", "12b", 0.0317, 0.7471, 0.2846], ["Cl", "4a", 0.2071, 0.2071, 0.2071], ["Cl", "4a", 0.7991, 0.7991, 0.7991], ["Cl", "12b", -0.0012, 0.3007, 0.9473], ["Cl", "12b", 0.0082, 0.3011, 0.4432]], "relaxed_in": "vdW-DF-cx", "starting_structure": "a measured one from the Crystallography Open Database", "before_relaxation": {"space_group": "P2_13", "cell": {"a": 12.368}, "sites": [["In", "4a", 0.032, 0.032, 0.032], ["In", "4a", 0.469, 0.469, 0.469], ["In", "12b", 0.028, 0.752, 0.778], ["In", "12b", 0.0292, 0.7487, 0.2788], ["Cl", "4a", 0.2029, 0.2029, 0.2029], ["Cl", "4a", 0.7983, 0.7983, 0.7983], ["Cl", "12b", 0.004, 0.304, 0.9472], ["Cl", "12b", 0.0097, 0.3025, 0.45]]}}, "measured": ["Measured at an unlisted temperature: a = 12.368 Å (Acta Crystallographica 20, 905, 1966; COD 2310999). The relaxed volume is 5.8% smaller. In the measured cell, the relaxed fractional coordinates put every atom within 0.09 Å of its measured place."], "notes_on_the_results": {"notes": ["Relaxed InCl: space group P2_13, 64 atoms in the primitive cell, 27.84 Å³ per atom, 4.48 g/cm³", "Neighbours: In1, In2 and In3 have 6 Cl (3 at 2.87 to 2.93 and 3 at 3.32 to 3.48 Å) and 3 In at 3.44 to 3.50 Å [more Cl from 3.64 Å]. In4 has 6 Cl at 2.88 to 3.44 Å and 3 In (1 at 3.49 and 2 at 3.51 Å) [1 more Cl at 4.10 Å]. Cl1 has 6 In (3 at 2.94 and 3 at 3.32 Å). Cl2 and Cl4 have 6 In (3 at 2.88 to 2.93 and 3 at 3.42 to 3.48 Å). Cl3 has 6 In at 2.87 to 3.43 Å.", "Formation energy: −0.915 eV per atom, from tetragonal In (space group I4/mmm) and Cl₂ molecules.", "Magnetism: no moments survive from a start with parallel spins.", "Band gap (vdW-DF-cx): 2.00 eV, direct, at a point near k = (0.22, 0, 0.17). Here k is in the reciprocal axes of the conventional cell."]}, "run_times": {"this_calculation": ["The learned potential PET-MAD, first guess at the structure, which DFT may not use (64 atoms): 14 s on 4 vCPUs (AMD EPYC).", "VASP, vdW-DF-cx single point (64 atoms, 4 k-points, spin-polarised, light settings): 18 min on 32 vCPUs (AMD EPYC).", "The learned potential PET-OMat, finite-difference Hessian to precondition DFT's relaxation, 2 runs (64 atoms): 14 to 19 s each on 4 vCPUs (AMD EPYC).", "VASP, vdW-DF-cx relaxation, 2 runs (64 atoms): 73 min (4 k-points, 5 steps) and 2.0 h (3×3×3 k-mesh, 6 steps) on 32 vCPUs (AMD EPYC).", "VASP, vdW-DF-cx single point with band energies (64 atoms, 2×2×2 k-mesh, bands at 51 k-points): 3.7 h on 32 vCPUs (Intel Xeon).", "Together these used 232 vCPU-hours."]}}